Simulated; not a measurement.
{"formula": "ScAu", "space_group": "Cmcm", "property": "Mössbauer parameters", "of": {"nucleus": "197Au"}, "method": {"name": "r²SCAN", "program": "dft", "known_error": "Those of linear gold(I) were 11 to 38% too small, and those of square-planar gold(III) up to 1.9 mm/s off, most of all where the measured one is near zero."}, "notes": ["Spin–orbit coupling is left out, which can move the gradients at and beside Au. In our tests it moved some heavy elements' by next to nothing, and Bi's in Bi₂Se₃ by over half.", "The line was fitted to shifts from −1.47 to +2.45 mm/s, so one outside that range may be further off."], "structure": {"cell": {"a": 3.39, "b": 10.491, "c": 4.489}, "sites": [["Sc", "4c", 0, 0.1422, 0.25], ["Au", "4c", 0, 0.4114, 0.25]], "relaxed_in": "r²SCAN", "starting_structure": "a calculated one from the Alexandria database"}, "values": {"sites": {"Au": {"isomer_shift_mm_per_s": null, "quadrupole_splitting_mm_per_s": 2.79, "Vzz_1e21_V_per_m2": 26.3, "asymmetry": 0.08, "Vzz_axis": "along a"}}}, "ground_state": {"method": "r²SCAN", "program": "dft", "energy_above_hull_meV_per_atom": 0, "magnetic_order": "none"}, "notes_on_the_results": {"notes": ["The parameters are for atoms at rest. Velocities are for the γ ray of 77.3 keV. The splitting has the sign of eQVzz, for the ground level's tabulated quadrupole moment Q of +547 mb (Stone, IAEA, INDC(NDS)-0833, 2021).", "At Au the isomer shift comes out as +6.33 mm/s.", "By Löwdin's projections in the DFT code, Au's d orbitals hold 9.58 electrons, and dxy + dx²−y² − (dxz + dyz)/2 − dz² is −0.04, with z along the axis of Vzz. These counts move charge from anions to cations, so they compare only between sites with like neighbours, and to about 0.03 electron. A positive imbalance makes Vzz more positive, but uneven p orbitals, which aren't counted, often outweigh it.", "The isomer shift is against a source in Pt, from the density at the nucleus by a straight line that is fitted to the measured shifts of 12 sites. It misses those by nearly a fifth of their range, so the shift isn't given as a value."]}, "run_times": {"this_property": ["r²SCAN single point with electric field gradients (4 atoms, 12,342 k-points): 1.9 min on 4 vCPUs (Intel Xeon).", "r²SCAN single point with electric field gradients on a coarser k-mesh as a check (4 atoms, 5,040 k-points): 51 s on 4 vCPUs (Intel Xeon).", "r²SCAN single point (4 atoms, 2,700 k-points): 38 s on 4 vCPUs (Intel Xeon).", "Together these used 14 vCPU-minutes."]}}